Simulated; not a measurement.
{"formula": "Nb2GaC", "space_group": "P6_3/mmc", "property": "core-level shift in X-ray photoemission", "of": {"line": "Ga 2p", "reference": "gallium, in space group 64"}, "method": {"name": "r²SCAN without spin–orbit coupling, with a core electron lifted to the Fermi level on one atom in a supercell of 72 atoms, and the valence electrons relaxed (ΔSCF). Our own script subtracts the reference crystal's result", "program": "VASP 6.6.1", "known_error": "In our tests on 43 lines of metals it missed the measured shifts by 0.3 eV on average, and Pd's and Pt's in intermetallics were about 0.6 too high."}, "notes": ["A positive shift is a higher binding energy than the reference's. The initial-state part is from the level's depth in the ground state, and the screening part is positive where the hole is screened less well than in the reference. Satellites, vibrations and surfaces are left out.", "The level's depth is from the crystal's own cell, and the screening part from two runs of the supercell with the same settings, with the hole and without. There the hole's atom is a species of its own, and the others may have softer PAW files.", "The reference was calculated at its measured structure."], "values": {"binding_energy_from_the_fermi_level_eV": 1116.14, "binding_energy_shift_eV": -0.26, "initial_state_part_eV": -0.36, "screening_part_eV": 0.1, "counted_from": "the Fermi level", "reference_counted_from": "the Fermi level"}, "structure": {"cell": {"a": 3.139, "c": 13.551}, "sites": [["Nb", "4f", "1/3", "2/3", 0.59], ["Ga", "2c", "1/3", "2/3", 0.25], ["C", "2a", 0, 0, 0]], "relaxed_in": "r²SCAN", "starting_structure": "a calculated one from the Materials Project"}, "ground_state": {"method": "r²SCAN", "program": "our DFT code", "energy_above_hull_meV_per_atom": 0, "magnetic_order": "none"}, "run_times": {"this_property": ["VASP, r²SCAN ground state with its core levels, 2 runs: 70 s (8 atoms, 1,024 k-points) and 2.0 min (4 atoms, 2,700 k-points) on 16 vCPUs (AMD EPYC).", "VASP, r²SCAN ΔSCF core-level binding energy from a ground state and a core-hole run, 2 runs: 2.7 min (32 atoms, 36 k-points) and 6.5 min (72 atoms, 48 k-points) on 16 vCPUs (AMD EPYC).", "Together these used 3.3 vCPU-hours.", "Its runs, timed or not, include those on its reference."]}}